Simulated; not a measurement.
{"formula": "SrNiO3", "space_group": "P6_3mc", "property": "lattice thermal conductivity", "of": {"temperature_K": 300}, "method": {"name": "harmonic phonons by finite displacements in r²SCAN+U", "program": "Our DFT code for the forces and phonopy 4.13 for the interpolation, with our own scripts for the force constants and sums", "known_error": "In our tests of r²SCAN, 11 of 136 crystals with a measured structure had an imaginary mode, and in 7 crystals whose lowest mode was at 20i to 73i cm⁻¹, VASP's lay within 9 cm⁻¹ of it."}, "notes": ["The remaining notes are on the crystal's structure and ground state.", "In a compound of low-spin Fe, Co or Ni without moments, the gap in r²SCAN+U can be too wide as well as too narrow."], "caution": "The crystal's structure or ground state is in some doubt; see the notes after the results.", "structure": {"cell": {"a": 5.386, "c": 4.765}, "sites": [["Sr", "2b", "1/3", "2/3", 0], ["Ni", "2a", 0, 0, 0.1888], ["O", "6c", 0.1532, 0.8468, 0.4371]], "relaxed_in": "r²SCAN+U (U = 2.4 eV on Ni)", "starting_structure": "a calculated one from the Alexandria database"}, "values": {"conductivity_W_per_m_K": null}, "ground_state": {"method": "r²SCAN+U", "program": "our DFT code", "energy_above_hull_meV_per_atom": 16, "magnetic_order": "none"}, "notes_on_the_results": {"notes": ["No conductivity was calculated, since the Boltzmann equation needs every phonon to be real.", "There are imaginary modes at 1 of the 6 wavevectors that were calculated. The lowest calculated mode is 38i cm⁻¹ at M. It has 52% of its kinetic energy on Ni and 47% on O, and moves the atoms mostly along c. So the crystal would distort at 0 K, unless zero-point motion prevents it. Heat can make such a structure stable, which harmonic phonons can't show.", "The remaining notes are on the crystal's structure and ground state.", "The crystal lies 16 meV per atom above another structure of this formula, one from our own calculations in space group Pnma."]}, "run_times": {"this_property": ["Our DFT code, r²SCAN+U single point (10 atoms, 288 k-points): 17 s on 4 vCPUs (AMD EPYC).", "Our DFT code, r²SCAN+U single point, 43 runs: from 10 s (10 atoms, 288 k-points) to 78 s (40 atoms, 72 k-points) on 16 vCPUs (AMD EPYC), summing to 22 min.", "Our DFT code, r²SCAN+U DFPT permittivity and Born charges with their ground state (10 atoms, 150 k-points, 6×6×6 k-mesh for the field's response in a reduced basis, 10×10×10 k-mesh for the sum of the electric susceptibility): 3.2 min on 4 vCPUs (AMD EPYC).", "phonopy, phonon spectrum and thermal properties from given force constants (10 atoms): 3 s on 4 vCPUs (AMD EPYC).", "phonopy, phonon density of states from given force constants (10 atoms): 2 s on 4 vCPUs (AMD EPYC).", "Together these used 6.0 vCPU-hours."]}}